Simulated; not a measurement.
{"formula": "Al2AmS4", "space_group": "Cccm", "property": "electric field gradients and quadrupole couplings", "method": {"name": "r²SCAN", "program": "dft", "known_error": "In our tests on 74 crystals, none a known magnet or with a U, 83 quadrupole couplings lay typically 10% from the measured ones, but small ones can be far off, and in four salts with nearly degenerate d orbitals Fe's Mössbauer splittings were mostly 1.6 to 3 times too large."}, "notes": ["The gradients are for atoms at rest. Vzz is the tensor's principal value of largest size. A coupling is the size of eQVzz/h, for the isotope's tabulated quadrupole moment Q (Stone, IAEA, INDC(NDS)-0833, 2021). A site's number counts its element's sites in the structure's order.", "Spin–orbit coupling is left out, which can move the gradients at and beside Am. In our tests it moved some heavy elements' by next to nothing, and Bi's in Bi₂Se₃ by over half.", "The gradients are those of the magnetic state, whose order, uneven filling of the orbitals or slight distortion can give a site a gradient or an asymmetry that the structure's symmetry forbids. Where it makes a site's atoms differ, the largest is given. An NQR line leaves out the hyperfine field of that order, which would split it.", "The remaining notes are on the crystal's structure and ground state.", "Nearly all the compounds of Am from which the hull is built are copies of like elements' compounds, so a missing competing phase is likelier than usual.", "A partly filled 5f shell has several states in r²SCAN, and a calculation can end in one that is up to 0.1 eV per atom above the lowest, with another gap and another ranking of the magnetic orders. In our tests against measurement, r²SCAN bound trivalent americium too weakly, by about 0.8 eV for each Am atom, and tetravalent by 0.4. So it can make americium divalent where it really isn't.", "The ground state's moments on americium are the spins alone, without the orbital moments that spin–orbit coupling brings. In trivalent americium, the usual kind, the orbital moment cancels the spin, so americium may really have no moment.", "r²SCAN puts the filled 5f levels of americium too high and the empty ones too low, so the real gap may be much wider than r²SCAN's.", "With spin–orbit coupling a gap in r²SCAN is usually too narrow, so it needn't be nearer the real one than the gap without.", "r²SCAN can choose the wrong magnetic order, or give one to a crystal that really has none."], "caution": "Some of these results are doubtful; see the notes after them.", "values": {"sites": {"Al": {"Vzz_1e21_V_per_m2": -1.3, "asymmetry": 0.26, "Vzz_axis": "at 30° to its shortest bond (to S)", "isotope": "27Al", "quadrupole_coupling_size_MHz": 4.61, "highest_NQR_line_MHz": 1.37}, "Am": {"Vzz_1e21_V_per_m2": null}, "S1": {"Vzz_1e21_V_per_m2": -4.3, "asymmetry": 0.81, "isotope": "33S", "quadrupole_coupling_size_MHz": 7.21, "highest_NQR_line_MHz": 3.98}, "S2": {"Vzz_1e21_V_per_m2": -4.26, "asymmetry": 0.9, "isotope": "33S", "quadrupole_coupling_size_MHz": 7.15, "highest_NQR_line_MHz": 4.03}}}, "structure": {"cell": {"a": 5.946, "b": 10.348, "c": 10.392}, "sites": [["Al", "8l", 0.0011, 0.2609, 0], ["Am", "4a", 0, 0, 0.25], ["S", "8k", 0.25, 0.25, 0.1644], ["S", "8l", 0.2335, 0.914, 0]], "relaxed_in": "r²SCAN", "starting_structure": "a guess, made by putting other elements into another crystal's structure, with its cell estimated from like compounds, by learned potentials and a fit to DFT's volumes"}, "ground_state": {"method": "r²SCAN", "program": "dft", "energy_above_hull_meV_per_atom": 0, "magnetic_order": "ferromagnetic"}, "notes_on_the_results": {"notes": ["In 10²¹ V/m², Vzz comes out as +17.2 (asymmetry 0.40) at Am. That isn't given as a value, since the f shell may be partly filled, and this calculation can't be relied on for which of its orbitals are filled.", "By Löwdin's projections, Al's p orbital along the axis of Vzz holds 0.53 electrons, and the two across it 0.53 each on average. These counts move charge from anions to cations, so they compare only between sites with like neighbours, and to about 0.03 electron. In our tests an imbalance of under 0.2 electron followed the gradient poorly.", "Where the asymmetry is near 1, Vzz's sign and axis say little."]}, "run_times": {"this_property": ["r²SCAN single point with electric field gradients (14 atoms, 192 k-points, spin-polarised): 40 s on 16 vCPUs (Intel Xeon).", "r²SCAN single point (14 atoms, 192 k-points, spin-polarised): 16 s on 16 vCPUs (AMD EPYC).", "Together these used 15 vCPU-minutes."]}}